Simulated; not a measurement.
{"series": "surface segregation, as the dopant changes (crystal: Si; face: (001)-2×1; cover: none; top layers: with its top layer of P; where the dopant replaces only Si, whose outermost layer is the buried second one)", "what_changes": "the dopant", "about": "These values are gathered from the members' own records, and the series may have further members that aren't given here. A pair of members is compared in the methods that have both. The methods disagree on it if two put it in opposite orders, each by more than any stated margin, and it's otherwise too close to tell if one is within that margin. Signs are counted likewise. A percentage is null where the mean size is within the margin. Agreement between methods doesn't show that they're right.", "quantities": [{"quantity": "the segregation energy from a deep layer to the lowest site in the outermost layer of the atoms that it replaces, with any cover left in place, in eV", "methods_and_checks": ["Plane-wave PAW DFT on slabs in VASP 6.6.1, with no zero-point terms. The structures were relaxed with r²SCAN+rVV10, and any other method is a single point on those. This sort of step missed our check against measurements. Against 6 measured segregation enthalpies on Si(001) and Ge(001), r²SCAN+rVV10 was off by 0.29 eV on average (53% of their mean size), and too low in 4. On the same structures the error was 0.30 eV (53%) in HSE06-D3(BJ), 0.26 eV (47%) in rev-vdW-DF2, 0.28 eV (51%) in RPBE. Of 9 differences over 0.3 eV between those cases, r²SCAN+rVV10 had the right sign in 8, and was off by 0.39 eV (72%) on average. The references are all one laboratory's, from growth that may not have reached equilibrium, and no compound was checked. These checks, and any counts of repeated searches, are from calculations in our DFT code, another code. On our DFT code's structures for 81 cases, VASP's barriers and energies differed from that code's by a mean 0.016 eV in r²SCAN+rVV10 (1.4% of their mean size), by 0.009 eV or less in HSE06-D3(BJ) and RPBE (under 1%), and by 0.031 eV in rev-vdW-DF2 (3%). In the 38 quickest of 64 cases that were repeated whole, r²SCAN+rVV10's values differed by a median 0.013 eV (1%). But three of those searches ended with another path or site, and had values up to fourfold, or 1.5 eV, apart. RPBE has no dispersion term, so can put a state that dispersion binds, as it does a large adsorbed molecule, far too high. The methods' agreement is therefore also counted without it. "], "members": [{"member": "Al", "r²SCAN+rVV10": -1.16, "HSE06-D3(BJ)": -1.28, "rev-vdW-DF2": -1.0, "RPBE": -0.98}, {"member": "Ga", "note": "Its own record lists a doubt.", "r²SCAN+rVV10": -0.79, "rev-vdW-DF2": -0.68, "RPBE": -0.71}, {"member": "In", "note": "Its own record lists a doubt.", "r²SCAN+rVV10": -1.28, "HSE06-D3(BJ)": -1.35, "rev-vdW-DF2": -1.13, "RPBE": -1.15}, {"member": "Sb", "note": "Its own record lists a doubt.", "HSE06-D3(BJ)": -0.53, "rev-vdW-DF2": -0.53, "RPBE": -0.55}, {"member": "Sn", "note": "Its own record lists a doubt.", "r²SCAN+rVV10": -0.57, "HSE06-D3(BJ)": -0.55, "RPBE": -0.57}]}, {"quantity": "the segregation energy from a deep layer to the lowest site in the second outermost layer of the atoms that it replaces, with any cover left in place, in eV", "methods_and_checks": ["Plane-wave PAW DFT on slabs in VASP 6.6.1, with no zero-point terms. The structures were relaxed with r²SCAN+rVV10, and any other method is a single point on those. This sort of step missed our check against measurements. Against 6 measured segregation enthalpies on Si(001) and Ge(001), r²SCAN+rVV10 was off by 0.29 eV on average (53% of their mean size), and too low in 4. On the same structures the error was 0.30 eV (53%) in HSE06-D3(BJ), 0.26 eV (47%) in rev-vdW-DF2, 0.28 eV (51%) in RPBE. Of 9 differences over 0.3 eV between those cases, r²SCAN+rVV10 had the right sign in 8, and was off by 0.39 eV (72%) on average. The references are all one laboratory's, from growth that may not have reached equilibrium, and no compound was checked. These checks, and any counts of repeated searches, are from calculations in our DFT code, another code. On our DFT code's structures for 81 cases, VASP's barriers and energies differed from that code's by a mean 0.016 eV in r²SCAN+rVV10 (1.4% of their mean size), by 0.009 eV or less in HSE06-D3(BJ) and RPBE (under 1%), and by 0.031 eV in rev-vdW-DF2 (3%). In the 38 quickest of 64 cases that were repeated whole, r²SCAN+rVV10's values differed by a median 0.013 eV (1%). But three of those searches ended with another path or site, and had values up to fourfold, or 1.5 eV, apart. RPBE has no dispersion term, so can put a state that dispersion binds, as it does a large adsorbed molecule, far too high. The methods' agreement is therefore also counted without it. "], "members": [{"member": "Al", "r²SCAN+rVV10": -0.69, "HSE06-D3(BJ)": -0.73, "rev-vdW-DF2": -0.61, "RPBE": -0.59}, {"member": "Ga", "note": "Its own record lists a doubt.", "r²SCAN+rVV10": -0.55, "rev-vdW-DF2": -0.5, "RPBE": -0.51}, {"member": "In", "note": "Its own record lists a doubt.", "r²SCAN+rVV10": -0.86, "HSE06-D3(BJ)": -0.84, "rev-vdW-DF2": -0.77, "RPBE": -0.77}, {"member": "Sb", "note": "Its own record lists a doubt.", "HSE06-D3(BJ)": -0.37, "rev-vdW-DF2": -0.25, "RPBE": -0.24}, {"member": "Sn", "note": "Its own record lists a doubt.", "r²SCAN+rVV10": -0.5, "HSE06-D3(BJ)": -0.49, "rev-vdW-DF2": -0.46, "RPBE": -0.48}]}]}